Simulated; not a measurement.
{"formula": "NdRh3B", "space_group": "Pm-3m", "property": "optical response and colour of a metal", "method": {"name": "r²SCAN", "program": "our DFT code", "known_error": "In our tests on 21 metals, its reflectance near 633 nm missed the measured one by 4 percentage points in the median, but by 19 to 28 in copper, TiN and AuAl₂, and in an earlier test by 38 in VN."}, "notes": ["The spectrum is that of independent particles, without local fields or spin–orbit coupling. The free electrons' damping isn't calculated, but taken as 0.1 eV. The transitions between bands are smeared by 0.1 eV, and their lifetimes, which would smooth peaks and dips, are left out.", "A reflectance is a flat surface's at normal incidence, and the colour is that of its mirror reflection in daylight. They and ε are means over polarisations. The film is free-standing and has that mean ε, and the sunlight is AM1.5G. The sphere is far smaller than the wavelength, and a value for a range is a mean over photon energy.", "These are the figures of the magnetic order that is given, and can change much with that order. The plasma energy and colour can be far off if the moments are false. The 4f electrons of Nd are held in the core, so every transition from or to them is missing.", "The lowest plasmon is taken as the first energy at which ε₁ rises through zero with an ε₂ under 2, or under 5 if that zero is sharp. The strongest peak of energy loss can lie far higher.", "The remaining notes are on the crystal's structure and ground state.", "Nd is calculated as trivalent, with its 4f electrons held in the core, so their moment and levels are left out. Its PAW file is pslibrary's, regenerated with an added f projector that was set by agreement with VASP."], "caution": "The crystal's structure or ground state is in some doubt; see the notes after the results.", "structure": {"cell": {"a": 4.23}, "sites": [["Nd", "1a", 0, 0, 0], ["Rh", "3c", 0, 0.5, 0.5], ["B", "1b", 0.5, 0.5, 0.5]], "relaxed_in": "r²SCAN", "starting_structure": "a measured one from the Crystallography Open Database"}, "values": {"unscreened_plasma_energy_of_free_electrons_eV": 3.75, "lowest_plasmon_eV": 7.56, "interband_onset_eV": null, "reflectance_percent": {"450 nm": 59, "550 nm": 52, "633 nm": 54, "650 nm": 54}, "permittivity_at_633_nm": {"ε1": 13, "ε2": 27}, "interband_ε2": {"0.5 eV": 17, "0.75 eV": 15, "1 eV": 10, "1.25 eV": 15, "1.5 eV": 18, "2 eV": 27, "3 eV": 16, "5 eV": 9.9}, "colour_CIELAB": {"L*": 78, "a*": 1, "b*": -4, "C*": 4}, "sunlight_absorbed_by_an_opaque_piece_percent": 49, "daylight_through_a_10_nm_film_percent": 17, "absorption_of_a_small_sphere_in_water_um2_per_um3": {"400 to 700 nm": 11, "700 to 1350 nm": 3.6}, "mean_interband_ε2_from_800_to_2500_nm": 14}, "ground_state": {"method": "r²SCAN", "program": "our DFT code", "energy_above_hull_meV_per_atom": 0, "magnetic_order_without_4f_moments": "ferromagnetic", "kind_of_order_is_decided_in_this_method": false}, "notes_on_the_results": {"notes": ["The mean ε₁ first rises through zero at 0.77 eV, but with an ε₂ of 18 that is too damped to count as a plasmon. The lowest zero that is sharp, or has little loss, is the plasmon at 7.56 eV.", "Up to 8 eV, the mean ε₂ of the transitions between bands has local peaks of 30 at 2.5 eV and 15 at 4.5 eV. It is already over 1 at 0.3 eV, the lowest energy that is looked at, so no onset is given. A clear window, in which it stays under 1 just above the plasmon, is looked for only where the plasmon lies under 5 eV.", "Between 0.5 and 5 eV, a small sphere of it in water absorbs with its most prominent peak at 3.96 eV, where its cross-section for each volume is 34 μm² per μm³ and ε is 1.6 + 9.7i. By 5 eV that cross-section has risen further, to 52. The sphere's plasmon needs ε₁ near −3.5 and a small ε₂.", "The remaining notes are on the crystal's structure and ground state.", "The magnetic order is undecided, since the lowest states are too close to rank with confidence. DFT often gives a metal weak moments, outside its 4f shells, that the real one lacks, so this one's may not be real."]}, "run_times": {"this_property": ["Our DFT code, r²SCAN single point with independent-particle optics (5 atoms, 1,372 k-points, 44 empty bands, spin-polarised): 3.7 min on 4 vCPUs (AMD EPYC)."]}}